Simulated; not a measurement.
{"formula": "In2ZrBr6", "space_group": "P4/mnc", "property": "electric field gradients and quadrupole couplings", "method": {"name": "r²SCAN+rVV10", "program": "dft", "known_error": "In our tests on 74 crystals, 83 quadrupole couplings of various elements lay typically 10% from the measured ones, and within 25% four times in five, though small ones can be far off."}, "notes": ["The gradients are for atoms at rest. Vzz is the tensor's principal value of largest size. A coupling is the size of eQVzz/h, for the isotope's tabulated quadrupole moment Q (Stone, IAEA, INDC(NDS)-0833, 2021). A site's number counts its element's sites in the structure's order.", "Spin–orbit coupling is left out, which can move the gradients at and beside In. In our tests it moved some heavy elements' by next to nothing, and Bi's in Bi₂Se₃ by over half.", "The remaining notes are on the crystal's structure and ground state.", "A real form can lie above another if it is made at high pressure or temperature. DFT can also misrank two forms, as r²SCAN puts rutile above anatase, and hcp Co above bcc.", "The gap of a halide in r²SCAN+rVV10 is typically 25 to 35% too narrow, by our tests."], "caution": "Some of these results are doubtful; see the notes after them.", "structure": {"cell": {"a": 7.206, "c": 10.891}, "sites": [["In", "4d", 0, 0.5, 0.25], ["Zr", "2a", 0, 0, 0], ["Br", "4e", 0, 0, 0.2424], ["Br", "8h", 0.1943, 0.3071, 0]], "relaxed_in": "r²SCAN+rVV10", "starting_structure": "a calculated one from the Materials Project"}, "values": {"sites": {"In": {"Vzz_1e21_V_per_m2": 3.5, "asymmetry": 0.6, "isotope": "115In", "quadrupole_coupling_size_MHz": 65.3, "highest_NQR_line_MHz": 10.6}, "Zr": {"Vzz_1e21_V_per_m2": 1.46, "asymmetry": 0.0, "isotope": "91Zr", "quadrupole_coupling_size_MHz": 6.22, "highest_NQR_line_MHz": 1.87}, "Br1": {"Vzz_1e21_V_per_m2": 6.82, "asymmetry": 0.0, "Vzz_axis": "along c (towards a neighbouring Zr)", "isotope": "79Br", "quadrupole_coupling_size_MHz": 50.9, "highest_NQR_line_MHz": 25.4}, "Br2": {"Vzz_1e21_V_per_m2": 7.96, "asymmetry": 0.83, "Vzz_axis": "at right angles to c (towards a neighbouring Zr)", "isotope": "79Br", "quadrupole_coupling_size_MHz": 59.4, "highest_NQR_line_MHz": 32.9}}}, "ground_state": {"method": "r²SCAN+rVV10", "program": "dft", "energy_above_hull_meV_per_atom": 6, "magnetic_order": "none"}, "notes_on_the_results": {"notes": ["By Löwdin's projections, Br1's p orbital along the axis of Vzz holds 1.73 electrons, and the two across it 1.80 each on average; Br2's p orbital along the axis of Vzz holds 1.73 electrons, and the two across it 1.81 each on average. These counts move charge from anions to cations, so they compare only between sites with like neighbours, and to about 0.03 electron. In our tests an imbalance of under 0.2 electron followed the gradient poorly.", "Where the asymmetry is near 1, Vzz's sign and axis say little.", "The remaining notes are on the crystal's structure and ground state.", "The crystal lies 6 meV per atom above another structure of this formula, one from OQMD in space group P2_1/c."]}, "run_times": {"this_property": ["r²SCAN+rVV10 single point with electric field gradients (18 atoms, 64 k-points): 15 s on 4 vCPUs (AMD EPYC).", "r²SCAN+rVV10 single point (18 atoms, 64 k-points): 31 s on 4 vCPUs (AMD EPYC).", "Together these used 3.1 vCPU-minutes."]}}